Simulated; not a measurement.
{"formula": "Y2MnFe2", "space_group": "Pmmn", "property": "altermagnetism and spin splitting", "method": {"name": "r²SCAN", "program": "dft", "known_error": "Its classing of a given order agreed with a second analysis for all 137 antiferromagnets in our tests, so it is as sure as the calculated order and structure."}, "notes": ["In the calculated order, spins are parallel out to 2.49 Å, and opposed in all of the Fe–Mn pairs at 2.56 Å and in none of the Fe–Fe pairs at 2.58 Å. The real crystal's pattern can be another.", "The remaining notes are on the crystal's structure and ground state.", "r²SCAN puts the magnetic metals Cr, Fe and Co too low in energy beside many of their compounds, so one that has been made can seem unstable, most of all where that element is among its competing phases.", "r²SCAN can give a metal moments that are too large, or that the real one lacks, and can choose the wrong order."], "structure": {"origin_choice": 2, "cell": {"a": 5.284, "b": 8.816, "c": 4.264}, "sites": [["Y", "4e", 0.25, 0.5527, 0.2304], ["Mn", "2a", 0.25, 0.25, 0.7772], ["Fe", "4f", 0.5057, 0.25, 0.2665]], "relaxed_in": "r²SCAN", "starting_structure": "a calculated one from the Alexandria database"}, "values": {"is_altermagnet": false, "largest_spin_moment_within_a_sphere_μB": 3.52}, "ground_state": {"method": "r²SCAN", "program": "dft", "energy_above_hull_meV_per_atom": 126, "magnetic_order": "antiferromagnetic"}, "notes_on_the_results": {"notes": ["It isn't an altermagnet, since a translation takes one spin's atoms to the other's, which makes the two spins' bands the same at every k-point. None of the orders that were searched is one.", "The remaining notes are on the crystal's structure and ground state.", "The crystal's relaxation began in space group Immm with 5 atoms in the primitive cell, and didn't keep that symmetry."]}}